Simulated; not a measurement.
{"formula": "Sr2Ca3As3", "space_group": "P6_3/mcm", "property": "relaxed structure and formation energy", "method": {"name": "r²SCAN+rVV10", "program": "dft", "known_error": "On compounds with a large volume per atom in our tests, it missed measured formation enthalpies by 0.06 eV per atom and volumes by 1.7% on average. Its competing phases and elements may have used any of our builds. Put on one zero, their energies agreed within 0.13 meV per atom in nine of ten, but about one magnetic run in fifty ended in another state."}, "notes": ["A learned potential took the relaxation's first steps, and DFT finished it. No distortion of lower symmetry was looked for, except any that an order of spins or orbitals brings, so the crystal may be unstable against one.", "The hull is built from a list of measured and predicted phases of these elements, in the same method. Most of those were relaxed by a learned potential and then loosely by DFT, which in a few left the potential's cell as it was.", "The states at the Fermi level are averaged over about 0.1 eV.", "The formation energy is relative to fcc Sr (ferromagnetic in r²SCAN+rVV10, unlike the real metal; the moments lower that metal by about 8 meV per Sr atom), fcc Ca and grey As.", "Our list of phases has no other structure of this formula, so none was compared."], "caution": "Some of these results are doubtful; see the notes after them.", "values": {"formation_energy_eV_per_atom": -1.294, "energy_above_hull_meV_per_atom": 18, "cohesive_energy_eV_per_atom": 3.76, "band_gap_eV": 0.0, "states_at_fermi_level_per_eV_per_atom": 0.09, "unenhanced_sommerfeld_coefficient_mJ_per_K2_per_mol_of_atoms": 0.21, "density_g_per_cm3": 3.77, "volume_Å3_per_atom": 28.66, "magnetic_order": "ferromagnetic", "kind_of_order_is_decided_in_this_method": false, "net_moment_μB_per_formula_unit": 0.92, "dimensions_of_bonding": 3, "is_polar": false, "nearest_neighbours_Å": {"Ca–As": 2.93, "Sr–As": 3.21}, "neighbours": {"Sr": "6 As at 3.21 Å [SrAs₆ octahedron, angles 79 to 99°]", "Ca": "5 As (2 at 2.93, 1 at 3.12 and 2 at 3.75 Å), 4 Sr at 3.73 Å and 2 Ca at 3.77 Å", "As": "5 Ca (2 at 2.93, 1 at 3.12 and 2 at 3.75 Å) and 4 Sr at 3.21 Å"}, "shortest_distances_of_other_pairs_Å": {"Sr–Sr": 3.56}, "lowest_mixture_of_other_formulas": [{"formula": "Ca5As3", "space_group": "P6_3/mcm", "share_of_atoms": 0.6, "formation_energy_eV_per_atom": -1.325, "structure_is_from": "the Materials Project"}, {"formula": "Sr5As3", "space_group": "P6_3/mcm", "share_of_atoms": 0.4, "formation_energy_eV_per_atom": -1.293, "structure_is_from": "the Materials Project"}], "energy_above_that_mixture_meV_per_atom": 18}, "structure": {"cell": {"a": 8.618, "c": 7.13}, "sites": [["Sr", "4d", "1/3", "2/3", 0], ["Ca", "6g", 0.2522, 0, 0.25], ["As", "6g", 0.6139, 0, 0.25]], "relaxed_in": "r²SCAN+rVV10", "before_relaxation": {"source": "a calculated one from the Alexandria database", "space_group": "P6_3/mcm", "cell": {"a": 8.674, "c": 7.258}, "sites": [["Sr", "4d", "1/3", "2/3", 0], ["Ca", "6g", 0.2523, 0, 0.25], ["As", "6g", 0.6132, 0, 0.25]]}}, "notes_on_the_results": {"notes": ["Through its 6 As, Sr shares faces with 2 Sr and 6 Ca, edges with 3 Sr, and corners with 6 Sr (Sr–As–Sr 144°) and 12 Ca. Through its 5 As, Ca shares faces with 4 Sr, edges with 6 Ca, and corners with 8 Sr and 8 Ca (Ca–As–Ca 80 to 144°).", "The relaxed crystal is itself among the listed phases, one from Alexandria.", "The magnetic order is undecided, since a rougher run with opposed spins, which are slight within the atomic spheres, ended near or below parallel spins and wasn't followed up. DFT often gives a metal weak moments that the real one lacks, so this one's may not be real.", "It has no gap, as the valence and conduction bands overlap, by at least 0.46 eV."]}, "run_times": {"relaxation_and_ground_state": ["The learned potential PET-MAD, first guess at the structure, which DFT may not use (16 atoms): 12 s on 4 vCPUs (AMD EPYC).", "r²SCAN+rVV10 single point, 2 runs (16 atoms): 16 s (80 k-points, light settings) and 22 s (3×3×3 k-mesh, spin-polarised) on 4 vCPUs (AMD EPYC).", "r²SCAN+rVV10 single point, 11 runs: from 6 s (16 atoms, 252 k-points) to 23 s (16 atoms, 80 k-points, spin-polarised, light settings) on 16 vCPUs (AMD EPYC), summing to 2.5 min.", "r²SCAN+rVV10 relaxation, 3 runs (16 atoms, 5 steps): from 13 s (5×5×5 k-mesh, spin-polarised) to 16 s (252 k-points) on 16 vCPUs (AMD EPYC), summing to 45 s.", "r²SCAN+rVV10 single point with band energies, 5 runs (16 atoms, 252 k-points, spin-polarised): from 17 s (bands at 6 k-points) to 56 s (bands at 167 k-points) on 16 vCPUs (AMD EPYC), summing to 2.4 min.", "Together these used 93 vCPU-minutes."]}}